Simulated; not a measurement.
{"formula": "Ca2AgAu3", "space_group": "Cm", "property": "Mössbauer parameters", "of": {"nucleus": "197Au"}, "method": {"name": "r²SCAN", "program": "dft", "known_error": "Those of linear gold(I) were 11 to 38% too small, and those of square-planar gold(III) up to 1.9 mm/s off, most of all where the measured one is near zero."}, "notes": ["Spin–orbit coupling is left out, which can move the gradients at and beside Au. In our tests it moved some heavy elements' by next to nothing, and Bi's in Bi₂Se₃ by over half.", "The line was fitted to shifts from −1.47 to +2.45 mm/s, so one outside that range may be further off."], "values": {"sites": {"Au1": {"isomer_shift_mm_per_s": null, "quadrupole_splitting_mm_per_s": 2.08, "Vzz_1e21_V_per_m2": 19.1, "asymmetry": 0.39, "Vzz_axis": "at 87° to its shortest bond (to Au)"}, "Au2": {"isomer_shift_mm_per_s": null, "quadrupole_splitting_mm_per_s": 1.71, "Vzz_1e21_V_per_m2": 16.0, "asymmetry": 0.24, "Vzz_axis": "towards a neighbouring Au"}, "Au3": {"isomer_shift_mm_per_s": null, "quadrupole_splitting_mm_per_s": 1.95, "Vzz_1e21_V_per_m2": 17.4, "asymmetry": 0.59, "Vzz_axis": "at 87° to its shortest bond (to Ag)"}}}, "structure": {"cell": {"a": 10.758, "b": 4.6, "c": 7.102, "beta": 129.96}, "sites": [["Ca", "2a", 0, 0, 0], ["Ca", "2a", 0.0885, 0, 0.5899], ["Ag", "2a", 0.3806, 0, 0.189], ["Au", "2a", 0.3831, 0, 0.5994], ["Au", "2a", 0.6996, 0, 0.406], ["Au", "2a", 0.7069, 0, 0.994]], "relaxed_in": "r²SCAN", "starting_structure": "a calculated one from the Open Quantum Materials Database"}, "ground_state": {"method": "r²SCAN", "program": "dft", "energy_above_hull_meV_per_atom": 15, "magnetic_order": "none"}, "notes_on_the_results": {"notes": ["The parameters are for atoms at rest. Velocities are for the γ ray of 77.3 keV. The splitting has the sign of eQVzz, for the ground level's tabulated quadrupole moment Q of +547 mb (Stone, IAEA, INDC(NDS)-0833, 2021). A site's number counts its element's sites in the structure's order.", "At Au1 the isomer shift comes out as +4.73 mm/s.", "At Au2 the isomer shift comes out as +4.54 mm/s.", "At Au3 the isomer shift comes out as +4.79 mm/s.", "By Löwdin's projections in the DFT code, Au1's d orbitals hold 9.74 electrons, and dxy + dx²−y² − (dxz + dyz)/2 − dz² is −0.01, with z along the axis of Vzz; Au2's d orbitals hold 9.75 electrons, and dxy + dx²−y² − (dxz + dyz)/2 − dz² is −0.02, with z along the axis of Vzz; Au3's d orbitals hold 9.75 electrons, and dxy + dx²−y² − (dxz + dyz)/2 − dz² is −0.01, with z along the axis of Vzz. These counts move charge from anions to cations, so they compare only between sites with like neighbours, and to about 0.03 electron. A positive imbalance makes Vzz more positive, but uneven p orbitals, which aren't counted, often outweigh it.", "The isomer shift is against a source in Pt, from the density at the nucleus by a straight line that is fitted to the measured shifts of 12 sites. It misses those by nearly a fifth of their range, so the shift isn't given as a value."]}, "run_times": {"this_property": ["r²SCAN single point with electric field gradients (6 atoms, 3,000 k-points): 57 s on 16 vCPUs (Intel Xeon).", "r²SCAN single point with electric field gradients on a coarser k-mesh as a check (6 atoms, 1,440 k-points): 91 s on 4 vCPUs (Intel Xeon).", "r²SCAN single point (6 atoms, 648 k-points): 30 s on 4 vCPUs (AMD EPYC).", "Together these used 23 vCPU-minutes."]}}